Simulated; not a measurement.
{"formula": "C16H22O2", "space_group": "P-1", "property": "refractive index and optical absorption", "method": {"name": "r²SCAN+rVV10 by independent particles, moved to HSE06's gap, without excitons, local fields, phonons or spin–orbit coupling", "program": "dft", "known_error": "In our tests on three crystals of molecules or rare-gas atoms the refractive index was 6 to 9% too high, partly because their relaxed cells are denser than the measured ones."}, "notes": ["The onsets rest on HSE06's gap, which is too narrow in such crystals, and leave out excitons, which lower a real edge and so take back much of that error, or reverse it. In our two tests, that gap lay 0.3 and 0.4 eV above the measured edge of absorption.", "Coordinates of k are in the reciprocal axes of the conventional cell.", "The remaining notes are on the crystal's structure and ground state.", "In a crystal of molecules, the gap in r²SCAN+rVV10 was typically 35 to 45% narrower than by G₀W₀ in our tests."], "values": {"refractive_index_at_long_wavelengths": 1.68, "electronic_permittivity": 2.84, "refractive_index_at_589_nm": 1.71, "refractive_index_at_589_nm_by_polarisation": {"at 17° from c": 1.67, "at 43° from a": 1.69, "at 34° from b": 1.77}, "birefringence_at_long_wavelengths": 0.086, "birefringence_at_589_nm": 0.099, "abbe_number": 32, "onset_of_direct_absorption_at_1_per_μm_eV": 5.16, "onset_above_band_gap_eV": 0.0, "onset_of_direct_absorption_at_10_per_μm_eV": 5.3, "direct_absorption_at_589_nm_per_μm": 0, "efficiency_of_an_ideal_solar_cell_0.5_μm_thick_by_direct_absorption_percent": 0.0}, "structure": {"cell": {"a": 7.568, "b": 8.437, "c": 10.444, "alpha": 86.79, "beta": 85.58, "gamma": 82.63}, "sites": [["C", "2i", 0.0012, 0.2469, 0.3135], ["C", "2i", 0.0285, 0.1325, 0.4289], ["C", "2i", 0.0913, 0.9678, 0.6057], ["C", "2i", 0.1263, 0.109, 0.5376], ["C", "2i", 0.1417, 0.8607, 0.7239], ["C", "2i", 0.1515, 0.5899, 0.0971], ["C", "2i", 0.2454, 0.2243, 0.5759], ["C", "2i", 0.2649, 0.7237, 0.1336], ["C", "2i", 0.2833, 0.7338, 0.277], ["C", "2i", 0.2985, 0.2269, 0.96], ["C", "2i", 0.329, 0.7709, 0.72], ["C", "2i", 0.3258, 0.5049, 0.0395], ["C", "2i", 0.3604, 0.5791, 0.3447], ["C", "2i", 0.3977, 0.3643, 0.9805], ["C", "2i", 0.4225, 0.6307, 0.0586], ["C", "2i", 0.4768, 0.8749, 0.7282], ["H", "2i", -0.0086, 1.0001, 0.8495], ["H", "2i", 0.0515, 0.6288, 0.6675], ["H", "2i", 0.058, 0.6357, 0.0252], ["H", "2i", 0.1156, 0.2459, 0.2429], ["H", "2i", 0.0791, 0.5301, 0.1764], ["H", "2i", 0.176, 0.3464, 0.5734], ["H", "2i", 0.151, 0.7758, 0.3211], ["H", "2i", 0.1869, 0.8839, -0.0035], ["H", "2i", 0.1977, 0.2095, 0.0382], ["H", "2i", 0.2884, 0.1948, 0.6725], ["H", "2i", 0.2286, 0.2447, 0.8715], ["H", "2i", 0.2856, 0.48, 0.3296], ["H", "2i", 0.3326, 0.6801, 0.7995], ["H", "2i", 0.3649, 0.2255, 0.5101], ["H", "2i", 0.35, 0.7065, 0.6309], ["H", "2i", 0.367, 0.8281, 0.2882], ["H", "2i", 0.3892, 0.116, 0.9532], ["H", "2i", 0.357, 0.5929, 0.4482], ["H", "2i", 0.4574, 0.9428, 0.8151], ["H", "2i", 0.3939, 0.1987, 0.2694], ["H", "2i", 0.4838, 0.9594, 0.6453], ["H", "2i", 0.4989, 0.5443, 0.3101], ["O", "2i", 0.1074, 0.9322, 0.8442], ["O", "2i", 0.207, 0.8824, 0.0884]], "relaxed_in": "r²SCAN+rVV10", "starting_structure": "a measured one from the Crystallography Open Database"}, "ground_state": {"method": "r²SCAN+rVV10", "program": "dft", "energy_above_hull_meV_per_atom": 155, "magnetic_order": "none"}, "notes_on_the_results": {"notes": ["Every transition is moved up by 0.77 eV, which makes the least direct gap 5.16 eV, as in HSE06. That is also its band gap.", "The transition across r²SCAN+rVV10's least direct gap, at the zone-boundary point k = (0.5, 0, 0.5), is weak: its Kane energy 2|p|²/m is 0.42 eV, as a mean over polarisations. The first transition at that point whose mean Kane energy is 1 eV or more lies 0.20 eV higher.", "Some polarisation reaches 1 per μm at 5.16 eV, and at 5.28 eV all of them do, a spread of 0.11 eV. The first polarisation lies at 4° from c and the last at 7° from a, 86° apart.", "Up to 12 eV, the mean ε₂, smoothed by 0.1 eV, has a peak of 5.4 at 5.5 eV.", "The remaining notes are on the crystal's structure and ground state.", "Its volume ends 6% smaller than in the measured structure from which it began. The calculation leaves out thermal and zero-point expansion."]}, "run_times": {"this_property": ["HSE06 single point with band energies (80 atoms, 12 k-points, bands at 8 k-points): 38 s on 32 vCPUs (Intel Xeon).", "r²SCAN+rVV10 single point with independent-particle optics (80 atoms, 32 k-points, 8-point k-mesh for the optics, 271 bands, k·p interpolation between the k-points): 81 s on 16 vCPUs (Intel Xeon).", "r²SCAN+rVV10 single point with independent-particle optics (80 atoms, 32 k-points, 1 k-point for the optics, 114 empty bands): 51 s on 16 vCPUs (Intel Xeon).", "Together these used 55 vCPU-minutes."]}}